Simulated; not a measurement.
{"material": "amorphous SiO₂/largely crystalline HfO₂ with an oxide layer of 50% Al and 50% Sc", "family": "dipole layers between amorphous silica and largely crystalline hafnia", "design": {"dopant": "Sc", "codopant": "Al", "share": 50}, "added_cations_1e14_per_cm2": {"Al": 3.63, "Sc": 3.63}, "method": "Learned potentials made this structure. NEP89 quenched the two films, and PET-MAD relaxed them, and then, with every mass set to 25 u, melted the middle of the stack at 5000 K, held it at 3200 K for 4.5 ps, cooled it to 1400 K in 9 ps and then to 100 K, and relaxed it. r²SCAN at 500 eV (PAW, Γ point, dipole correction) then relaxed it for up to 12 steps, towards 0.12 eV/Å. Atoms tagged 0 stayed where the potentials put them, and those tagged 2 moved as one body. The undoped stacks' and crystalline oxides' values were calculated beforehand in the DFT code, with the same PAW files. A threshold shift is the vacuum step of a blank, which is the same stack with a layer of HfO₂, less this stack's.", "check_against_measurements": "This method missed its check: for six elements, differences between mean shifts were 0.32 V off, where 0.25 was allowed and predicting no change gives 0.44. That supports a large change's direction, and not its size. The other quantities are unchecked. Measured with Al alone, in other stacks: +40 mV for each 10¹⁴/cm² (Suarez-Segovia et al., IEEE Electron Device Letters), and +0.12 V for 0.56 nm of its oxide (Zheng et al., IEEE Transactions on Electron Devices, 2022). Measured with Sc alone, in other stacks: −0.05 V for a whole film of its oxide, with fixed charge taken out (Adachi et al., ECS Transactions 11(4), 157, 2007).", "limits": "There is no silicon channel, gate metal or fixed charge, and the layer was put at the interface by hand. The potentials have no explicit long-range electrostatics. PET-MAD's energies favour large dipoles more than r²SCAN's do, so it probably exaggerates differences between layers. The slab's free faces can set its gap. The melt's height is fixed by an assumed volume for each oxide, which the added thickness mostly repeats.", "note": "This is one small glass. Its step scatters from glass to glass by 0.6 to 1.2 V, depending on the layer, so only the mean of many is a prediction. A state's shares are as the DFT code divides it among the atoms, and another division would give other shares.", "zero_of_the_shifts": "The blank only adds HfO₂ to HfO₂, which should shift nothing, yet its vacuum step lies 0.26 ± 0.05 V from that of the stack with no layer, for an unknown cause. So the zero of these shifts is unsure by about that much, and those from the blank were mostly more negative than the measured ones. This layer's mean shift is negative from the blank and positive from the stack with no layer, so the calculation doesn't show which way it moves a threshold.", "threshold_shift_of_all_cells_V": {"mean": -0.108, "standard_error": 0.071, "cells": 127, "mean_from_the_stack_with_no_layer": 0.156}, "r2SCAN": {"vacuum_step_hafnia_less_silica_eV": -1.431, "slab_gap_eV": 4.302, "highest_filled_state_shares": {"Si": 0.0, "O": 0.94, "Hf": 0.06, "Al": 0.0, "Sc": 0.0}, "lowest_empty_state_shares": {"Si": 0.0, "O": 0.36, "Hf": 0.36, "Al": 0.0, "Sc": 0.27}, "threshold_shift_V": 0.81, "largest_force_left_eV_per_angstrom": 0.062, "dopants": {"Al": {"effective_coordination_number": 4.31, "oxygen_bond_angstrom": 1.785, "share_of_its_oxygens_on_Si": 0.44, "share_of_its_oxygens_on_Hf": 0.62}, "Sc": {"effective_coordination_number": 5.31, "oxygen_bond_angstrom": 2.115, "share_of_its_oxygens_on_Si": 0.15, "share_of_its_oxygens_on_Hf": 0.85}}, "Si_O_Si_bridges": 41, "oxygens_on_one_Si": 14, "O_O_bonds": 0}, "structure_from_the_learned_potentials": {"cell_angstrom": [10.5, 10.5, 29.0], "elements": "Si O O Si Si O O O O Si O O O Si O Si O Si O O O O Si O Si Si Si Si O O Si O O O Si Si Si Si O O O O Si O O O Si O O O O O O O O Si O O O O O O O O O Si O Si O Si O Si O O O Hf O O Hf O Hf Hf Hf O O Hf Hf O Hf O O O Hf O Hf O O O O O Hf Hf O O Hf O Hf O O O O O O Hf Hf O O Hf O O O O O Hf O Hf O O O Hf O Hf O O O Hf Hf O O Hf O O O O Al O Sc O O Sc O O O Sc Sc O O Al O O Al O O Al", "tags": "01111010111010101101110001110011001101001000010100111111110111100010000121221121212121122221121111212221221111211112212212112222221221121211212111111111111111111111", "positions_angstrom": [[6.169, 8.598, 8.692], [0.46, 3.832, 12.304], [9.755, 3.169, 9.966], [9.547, 0.191, 11.81], [6.009, 2.534, 14.305], [3.147, 6.063, 6.933], [2.828, 1.977, 14.994], [7.966, 6.501, 6.189], [5.495, 8.122, 10.101], [9.126, 8.242, 13.548], [9.367, 0.836, 19.99], [3.481, 0.656, 8.352], [6.0, 3.776, 13.283], [1.668, 5.991, 7.623], [6.151, 8.497, 12.72], [1.436, 3.488, 6.324], [0.241, 8.45, 13.866], [3.641, 2.842, 16.113], [7.749, 8.847, 8.883], [5.433, 1.218, 13.572], [4.982, 1.4, 10.336], [1.585, 7.608, 11.639], [9.06, 3.06, 6.669], [9.16, 4.525, 7.314], [2.323, 1.757, 8.54], [9.88, 4.274, 11.138], [4.96, 4.812, 12.534], [0.829, 7.014, 10.324], [2.502, 4.258, 5.311], [5.231, 5.897, 5.533], [8.703, 7.784, 9.641], [8.429, 4.583, 11.87], [0.892, 1.212, 9.062], [1.892, 6.64, 9.103], [6.252, 7.537, 11.441], [8.29, 5.302, 13.358], [6.396, 6.218, 6.677], [1.278, 8.892, 12.612], [6.425, 4.864, 7.614], [9.197, 1.808, 7.703], [7.148, 5.741, 14.417], [5.918, 7.503, 7.532], [6.14, 3.351, 7.037], [2.119, 2.193, 6.988], [5.834, 2.175, 8.107], [2.881, 2.849, 9.587], [3.899, 4.96, 5.96], [0.449, 2.61, 14.663], [10.445, 3.09, 5.729], [4.702, 3.563, 6.288], [3.049, 2.093, 17.442], [3.038, 1.737, 12.02], [0.037, 5.636, 10.591], [9.195, 1.384, 12.819], [5.714, 6.054, 11.852], [3.844, 2.482, 10.851], [4.366, 3.923, 11.327], [9.198, 0.646, 10.27], [7.493, 2.953, 6.154], [4.249, 4.041, 18.367], [7.777, 7.234, 10.852], [10.199, 8.206, 10.139], [9.199, 4.158, 14.191], [9.209, 6.753, 8.521], [0.376, 6.528, 6.702], [5.028, 0.92, 8.771], [0.603, 10.198, 11.91], [9.854, 1.72, 9.185], [5.696, 10.062, 8.271], [9.309, 6.097, 7.072], [1.32, 4.409, 7.684], [0.326, 4.035, 13.892], [7.512, 10.105, 21.872], [7.048, 5.573, 17.893], [2.258, 2.37, 23.637], [5.762, 3.741, 22.162], [5.572, 1.057, 19.097], [9.14, 6.676, 13.125], [4.013, 6.325, 23.265], [0.625, 5.699, 17.864], [2.261, 3.74, 22.164], [3.334, 8.824, 16.113], [9.261, 8.992, 22.164], [5.852, 8.786, 19.968], [5.764, 5.18, 23.688], [9.422, 9.81, 18.52], [0.588, 7.199, 19.496], [7.51, 7.58, 21.68], [0.514, 6.326, 23.265], [0.509, 7.578, 21.68], [9.261, 7.621, 23.638], [5.505, 6.316, 19.685], [2.225, 4.481, 18.216], [5.763, 10.43, 23.687], [0.591, 1.934, 19.615], [4.078, 8.952, 17.945], [9.192, 6.149, 19.509], [9.302, 8.602, 20.063], [2.258, 7.62, 23.64], [9.45, 1.104, 15.916], [2.261, 8.99, 22.166], [7.513, 6.326, 23.264], [4.006, 7.578, 21.681], [7.65, 8.315, 17.892], [0.512, 1.077, 23.262], [0.511, 10.104, 21.874], [1.016, 1.369, 16.378], [6.064, 3.498, 20.022], [2.135, 8.586, 20.074], [9.238, 3.43, 19.923], [0.508, 2.328, 21.678], [2.59, 6.273, 19.18], [0.605, 3.087, 17.804], [7.659, 2.042, 19.554], [7.43, 7.206, 19.57], [9.261, 10.43, 23.688], [4.005, 2.328, 21.679], [3.456, 0.667, 13.598], [0.513, 4.856, 21.875], [2.262, 10.429, 23.688], [0.471, 0.495, 18.09], [5.759, 2.371, 23.633], [2.128, 3.575, 19.989], [3.963, 2.133, 19.502], [2.264, 5.178, 23.689], [4.012, 1.077, 23.263], [9.259, 2.371, 23.634], [4.012, 4.855, 21.874], [5.759, 7.621, 23.636], [9.262, 3.742, 22.162], [2.96, 4.344, 16.149], [7.512, 1.078, 23.261], [4.011, 10.104, 21.874], [2.47, 7.049, 15.766], [2.661, 9.37, 13.217], [5.761, 8.992, 22.164], [3.944, 7.757, 19.613], [7.507, 2.33, 21.677], [4.37, 9.947, 14.955], [7.28, 6.815, 16.118], [9.263, 5.18, 23.688], [9.14, 6.026, 16.371], [7.512, 4.857, 21.872], [2.386, 1.056, 19.848], [7.759, 1.422, 16.576], [7.89, 2.893, 17.688], [6.237, 9.397, 14.539], [3.852, 5.29, 13.593], [1.841, 10.12, 15.947], [0.332, 6.933, 16.239], [7.826, 0.445, 18.165], [5.181, 2.912, 15.687], [8.203, 8.384, 14.892], [9.177, 4.63, 18.094], [6.045, 9.845, 17.991], [8.744, 9.367, 12.426], [5.596, 7.903, 15.871], [2.768, 5.571, 14.857], [6.564, 0.157, 16.153], [1.054, 5.306, 14.529], [5.732, 4.787, 18.859], [0.193, 8.254, 17.803], [7.497, 2.296, 14.915], [9.191, 2.08, 14.384]]}, "structure_after_r2SCAN": {"cell_angstrom": [10.5, 10.5, 29.0], "elements": "Si O O Si Si O O O O Si O O O Si O Si O Si O O O O Si O Si Si Si Si O O Si O O O Si Si Si Si O O O O Si O O O Si O O O O O O O O Si O O O O O O O O O Si O Si O Si O Si O O O Hf O O Hf O Hf Hf Hf O O Hf Hf O Hf O O O Hf O Hf O O O O O Hf Hf O O Hf O Hf O O O O O O Hf Hf O O Hf O O O O O Hf O Hf O O O Hf O Hf O O O Hf Hf O O Hf O O O O Al O Sc O O Sc O O O Sc Sc O O Al O O Al O O Al", "tags": "01111010111010101101110001110011001101001000010100111111110111100010000121221121212121122221121111212221221111211112212212112222221221121211212111111111111111111111", "positions_angstrom": [[6.169, 8.598, 8.692], [0.772, 3.898, 12.15], [9.824, 3.174, 9.943], [9.765, 0.185, 11.742], [6.482, 2.462, 14.17], [3.147, 6.063, 6.933], [3.328, 1.889, 14.944], [7.966, 6.501, 6.189], [5.589, 8.088, 10.129], [9.52, 8.242, 13.521], [9.98, 0.701, 19.87], [3.481, 0.656, 8.352], [6.371, 3.66, 13.106], [1.668, 5.991, 7.623], [6.37, 8.457, 12.716], [1.436, 3.488, 6.324], [0.621, 8.532, 13.784], [4.173, 2.766, 16.02], [7.749, 8.847, 8.883], [5.897, 1.108, 13.502], [5.004, 1.337, 10.341], [1.714, 7.611, 11.556], [9.06, 3.06, 6.669], [9.16, 4.525, 7.314], [2.323, 1.757, 8.54], [10.061, 4.28, 11.09], [5.314, 4.701, 12.396], [0.87, 7.055, 10.296], [2.502, 4.258, 5.311], [5.231, 5.897, 5.533], [8.775, 7.836, 9.606], [8.674, 4.553, 11.923], [0.892, 1.212, 9.062], [1.892, 6.64, 9.103], [6.432, 7.518, 11.429], [8.697, 5.291, 13.382], [6.396, 6.218, 6.677], [1.567, 8.956, 12.461], [6.425, 4.864, 7.614], [9.197, 1.808, 7.703], [7.547, 5.666, 14.436], [5.918, 7.503, 7.532], [6.14, 3.351, 7.037], [2.119, 2.193, 6.988], [5.834, 2.175, 8.107], [2.908, 2.821, 9.618], [3.899, 4.96, 5.96], [0.955, 2.587, 14.47], [10.445, 3.09, 5.729], [4.702, 3.563, 6.288], [3.669, 2.009, 17.368], [3.274, 1.903, 12.151], [0.06, 5.691, 10.536], [9.56, 1.437, 12.706], [6.006, 6.001, 11.795], [3.952, 2.51, 10.836], [4.669, 3.911, 11.146], [9.231, 0.617, 10.248], [7.493, 2.953, 6.154], [4.867, 3.953, 18.257], [7.964, 7.29, 10.88], [10.283, 8.27, 10.053], [9.675, 4.152, 14.158], [9.209, 6.753, 8.521], [0.376, 6.528, 6.702], [5.028, 0.92, 8.771], [0.818, 10.196, 11.728], [9.854, 1.72, 9.185], [5.696, 10.062, 8.271], [9.309, 6.097, 7.072], [1.32, 4.409, 7.684], [0.783, 4.034, 13.753], [8.166, 9.957, 21.75], [7.668, 5.478, 17.842], [2.912, 2.221, 23.516], [6.416, 3.593, 22.04], [6.211, 0.934, 19.018], [9.532, 6.671, 13.109], [4.668, 6.176, 23.143], [1.206, 5.583, 17.767], [2.916, 3.591, 22.043], [3.823, 8.771, 16.105], [9.915, 8.843, 22.043], [6.507, 8.656, 19.846], [6.418, 5.031, 23.566], [10.023, 9.7, 18.404], [1.209, 7.097, 19.381], [8.164, 7.431, 21.559], [1.168, 6.178, 23.143], [1.163, 7.43, 21.558], [9.916, 7.472, 23.516], [6.118, 6.199, 19.595], [2.839, 4.382, 18.118], [6.417, 10.281, 23.566], [1.213, 1.808, 19.481], [4.628, 8.947, 17.912], [9.815, 6.038, 19.412], [9.962, 8.482, 19.95], [2.913, 7.471, 23.518], [9.957, 1.092, 15.756], [2.915, 8.842, 22.044], [8.167, 6.178, 23.142], [4.66, 7.43, 21.56], [8.289, 8.214, 17.802], [1.166, 0.928, 23.141], [1.166, 9.956, 21.752], [1.51, 1.324, 16.216], [6.705, 3.381, 19.909], [2.768, 8.455, 19.973], [9.88, 3.298, 19.796], [1.162, 2.18, 21.556], [3.22, 6.191, 19.004], [1.22, 2.978, 17.659], [8.276, 1.906, 19.429], [8.049, 7.083, 19.474], [9.916, 10.281, 23.566], [4.659, 2.18, 21.557], [3.908, 0.602, 13.493], [1.167, 4.707, 21.753], [2.916, 10.28, 23.567], [1.039, 0.412, 17.929], [6.413, 2.223, 23.512], [2.755, 3.446, 19.872], [4.576, 2.001, 19.372], [2.918, 5.03, 23.568], [4.666, 0.929, 23.141], [9.913, 2.223, 23.512], [4.666, 4.706, 21.753], [6.413, 7.472, 23.514], [9.916, 3.594, 22.04], [3.476, 4.262, 16.062], [8.166, 0.929, 23.139], [4.665, 9.956, 21.753], [3.019, 6.988, 15.677], [3.002, 9.454, 12.892], [6.415, 8.844, 22.042], [4.573, 7.65, 19.5], [8.161, 2.182, 21.556], [4.769, 9.733, 14.761], [7.801, 6.779, 16.107], [9.917, 5.031, 23.566], [9.68, 5.984, 16.276], [8.167, 4.708, 21.75], [3.002, 0.925, 19.722], [8.27, 1.361, 16.454], [8.461, 2.803, 17.582], [6.69, 9.365, 14.472], [4.233, 5.124, 13.494], [2.345, 10.063, 15.792], [0.892, 6.817, 16.159], [8.435, 0.335, 18.004], [5.69, 2.872, 15.555], [8.625, 8.347, 14.875], [9.772, 4.54, 18.0], [6.633, 9.718, 17.87], [9.002, 9.392, 12.476], [6.141, 7.92, 15.976], [3.244, 5.49, 14.787], [7.004, 0.156, 16.068], [1.533, 5.273, 14.437], [6.345, 4.672, 18.771], [0.821, 8.158, 17.69], [7.969, 2.258, 14.792], [9.668, 2.107, 14.271]]}, "run_times": ["melt and quench of 2 cells with the learned potential PET-MAD, 64 runs (164 atoms): 2,060 to 5,225 s each on 4 vCPUs (AMD EPYC, Intel Xeon).", "r²SCAN relaxation, 128 runs (164 atoms): 98 to 963 s each on 16 vCPUs (AMD EPYC, Intel Xeon).", "HSE06 single point, 4 runs (164 atoms): 377 to 1,376 s each on 16 vCPUs (AMD EPYC, Intel Xeon)."]}